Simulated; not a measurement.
{"formula": "TiNbCu", "space_group": "P2_1/m", "property": "electric field gradients and quadrupole couplings", "method": {"name": "r²SCAN", "program": "dft", "known_error": "In our tests on 74 crystals, none a known magnet or with a U, 83 quadrupole couplings lay typically 10% from the measured ones, but small ones can be far off, and in four salts with nearly degenerate d orbitals Fe's Mössbauer splittings were mostly 1.6 to 3 times too large."}, "notes": ["The gradients are for atoms at rest. Vzz is the tensor's principal value of largest size. A coupling is the size of eQVzz/h, for the isotope's tabulated quadrupole moment Q (Stone, IAEA, INDC(NDS)-0833, 2021).", "The gradients are those of the magnetic state, whose order, uneven filling of the orbitals or slight distortion can give a site a gradient or an asymmetry that the structure's symmetry forbids. Where it makes a site's atoms differ, the largest is given. An NQR line leaves out the hyperfine field of that order, which would split it.", "The remaining notes are on the crystal's structure and ground state.", "r²SCAN can give a metal moments that are too large, or that the real one lacks, and can choose the wrong order."], "caution": "Some of these results are doubtful; see the notes after them.", "structure": {"cell": {"a": 2.797, "b": 4.387, "c": 7.625, "beta": 96.01}, "sites": [["Ti", "2e", 0.0082, 0.25, 0.2085], ["Nb", "2e", 0.6737, 0.25, 0.5784], ["Cu", "2e", 0.4481, 0.25, 0.9104]], "relaxed_in": "r²SCAN", "starting_structure": "a calculated one from the Alexandria database"}, "values": {"sites": {"Ti": {"Vzz_1e21_V_per_m2": 0.84, "asymmetry": 0.47, "isotope": "49Ti", "quadrupole_coupling_size_MHz": 5.02, "highest_NQR_line_MHz": 1.05}, "Nb": {"Vzz_1e21_V_per_m2": -8.94, "asymmetry": 0.07, "isotope": "93Nb", "quadrupole_coupling_size_MHz": 69.2, "highest_NQR_line_MHz": 11.5}, "Cu": {"Vzz_1e21_V_per_m2": 2.78, "asymmetry": 0.41, "Vzz_axis": "at 80° to its shortest bond (to Cu)", "isotope": "63Cu", "quadrupole_coupling_size_MHz": 14.8, "highest_NQR_line_MHz": 7.6}}}, "ground_state": {"method": "r²SCAN", "program": "dft", "energy_above_hull_meV_per_atom": 74, "magnetic_order": "ferromagnetic", "kind_of_order_is_decided_in_this_method": false}, "notes_on_the_results": {"notes": ["By Löwdin's projections, Cu's d orbitals hold 9.66 electrons, and dxy + dx²−y² − (dxz + dyz)/2 − dz² is −0.03, with z along the axis of Vzz. These counts move charge from anions to cations, so they compare only between sites with like neighbours, and to about 0.03 electron. A positive imbalance makes Vzz more positive, but uneven p orbitals, which aren't counted, often outweigh it.", "At Ti and Nb, a coarser mesh of k-points may change the gradient by up to a quarter, or by 0.04 × 10²¹ V/m² where it is small.", "The remaining notes are on the crystal's structure and ground state.", "Another structure of this formula, one from Alexandria in space group P4/nmm, lies 53 meV per atom below the crystal.", "The magnetic order is undecided, since the lowest states are too close to rank with confidence."]}, "run_times": {"this_property": ["r²SCAN single point with electric field gradients, 2 runs (6 atoms, spin-polarised): 2.7 min (2,040 k-points) and 3.2 min (4,224 k-points) on 16 vCPUs (Intel Xeon).", "r²SCAN single point (6 atoms, 1,008 k-points, spin-polarised): 24 s on 16 vCPUs (AMD EPYC).", "Together these used 1.7 vCPU-hours."]}}